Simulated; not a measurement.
{"formula": "CuCo(PO4)2", "space_group": "P2_1/m", "property": "band gap and magnetic moments under pressure", "method": {"name": "r²SCAN+U (U = 2.3 eV on Co), from cells of slightly less and more volume with the shape and atoms relaxed, at 0 K", "program": "dft", "known_error": "In our tests of r²SCAN on nine mostly stiff crystals without moments, the gap's dE/d ln V was on average 1.0 eV from the measured one and its dE/dP 7 meV per GPa, though a soft crystal's error per GPa can be many times that, and those tests say nothing of a magnet's slopes."}, "notes": ["The remaining notes are on the crystal's structure and ground state.", "r²SCAN binds monovalent Cu in oxides too weakly against divalent Cu and the metal, by about 0.1 eV for each Cu atom in our test against measurement. So it makes Cu₂O unstable against CuO and Cu, though the real one is stable.", "In our tests on oxides, the gap in r²SCAN with a U missed measured ones by 0.5 eV on average, and was about as often too wide as too narrow.", "r²SCAN+U can choose the wrong magnetic order, or give one to a crystal that really has none."], "caution": "Some of these results are doubtful; see the notes after them.", "values": {"gap_slope_with_pressure_meV_per_GPa": -15.8, "gap_slope_with_log_volume_eV": 0.69, "least_direct_gap_slope_with_log_volume_eV": 0.89, "log_moment_slope_with_log_volume": -0.05, "hydrostatic_bulk_modulus_GPa": 43.9}, "structure": {"cell": {"a": 4.891, "b": 5.855, "c": 10.018, "beta": 95.84}, "sites": [["Cu", "2e", 0.1442, 0.25, 0.1925], ["Co", "2e", 0.4416, 0.25, 0.7055], ["P", "2e", 0.6059, 0.25, 0.4005], ["P", "2e", 0.9538, 0.25, 0.8917], ["O", "2e", 0.2533, 0.25, 0.8732], ["O", "2e", 0.2889, 0.25, 0.3652], ["O", "2e", 0.6562, 0.25, 0.552], ["O", "2e", 0.9056, 0.25, 0.041], ["O", "4f", 0.2233, 0.5554, 0.1816], ["O", "4f", 0.2716, 0.5369, 0.6623]], "relaxed_in": "r²SCAN+U (U = 2.3 eV on Co)", "starting_structure": "a calculated one from the Alexandria database"}, "ground_state": {"method": "r²SCAN+U", "program": "dft", "energy_above_hull_meV_per_atom": 77, "band_gap_eV": 0.38, "magnetic_order": "antiferromagnetic", "kind_of_order_is_decided_in_this_method": false}, "notes_on_the_results": {"notes": ["With 1% less and more volume (steps of 0.01 in ln V), and the shape and atoms relaxed, in the same magnetic order, the pressure changes by +0.45 and −0.43 GPa, which is a bulk modulus of 43.9 GPa. Each 1% of volume changes a by 0.56%, b by 0.13% and c by 0.35%, and the angles too.", "The r²SCAN+U gap changes by −7 meV when squeezed and by +7 meV when stretched, so dE/d ln V is 0.69 eV and dE/dP is −15.8 meV per GPa.", "The least direct gap changes by −9 meV when squeezed and by +9 meV when stretched, so its dE/d ln V is 0.89 eV and its dE/dP is −20.3 meV per GPa.", "The integral of the spin density's size, which is 0.33 μB per atom, changes by +0.05% when squeezed and by −0.05% when stretched, so d ln m/d ln V is −0.05.", "A slope of under 1 eV in the volume is within the method's error, so even its sign is unsure."]}, "run_times": {"this_property": ["r²SCAN+U relaxation in a fixed cell, 11 runs (48 atoms, 75 k-points, spin-polarised): from 1.8 min (2 steps) to 5.8 min (6 steps) on 16 vCPUs (AMD EPYC), summing to 45 min.", "r²SCAN+U single point with band energies, 3 runs (48 atoms, 75 k-points, bands at 51 k-points, spin-polarised): 57 s to 1.9 min each on 16 vCPUs (AMD EPYC), summing to 4.4 min.", "Together these used 13 vCPU-hours."]}}